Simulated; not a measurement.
{"formula": "ScTiTe4", "space_group": "P2/m", "property": "electric field gradients and quadrupole couplings", "method": {"name": "r²SCAN+rVV10", "program": "dft", "known_error": "In our tests on 74 crystals, 83 quadrupole couplings of various elements lay typically 10% from the measured ones, and within 25% four times in five, though small ones can be far off."}, "notes": ["The gradients are for atoms at rest. Vzz is the tensor's principal value of largest size. A coupling is the size of eQVzz/h, for the isotope's tabulated quadrupole moment Q (Stone, IAEA, INDC(NDS)-0833, 2021). A site's number counts its element's sites in the structure's order.", "Spin–orbit coupling is left out, which can move the gradients at and beside Te. In our tests it moved some heavy elements' by next to nothing, and Bi's in Bi₂Se₃ by over half."], "caution": "Some of these results are doubtful; see the notes after them.", "structure": {"cell": {"a": 6.55, "b": 3.873, "c": 6.793, "beta": 90.14}, "sites": [["Sc", "1a", 0, 0, 0], ["Ti", "1f", 0, 0.5, 0.5], ["Te", "2m", 0.257, 0, 0.3441], ["Te", "2n", 0.2646, 0.5, 0.8199]], "relaxed_in": "r²SCAN+rVV10", "starting_structure": "a calculated one from the Alexandria database"}, "values": {"sites": {"Sc": {"Vzz_1e21_V_per_m2": -1.37, "asymmetry": 0.2, "Vzz_axis": "at 48° to its shortest bond (to Te)", "isotope": "45Sc", "quadrupole_coupling_size_MHz": 7.29, "highest_NQR_line_MHz": 1.55}, "Ti": {"Vzz_1e21_V_per_m2": -1.61, "asymmetry": 0.28, "isotope": "49Ti", "quadrupole_coupling_size_MHz": 9.59, "highest_NQR_line_MHz": 2.04}, "Te1": {"Vzz_1e21_V_per_m2": -7.7, "asymmetry": 0.54}, "Te2": {"Vzz_1e21_V_per_m2": 6.99, "asymmetry": 0.87}}}, "ground_state": {"method": "r²SCAN+rVV10", "program": "dft", "energy_above_hull_meV_per_atom": 53, "magnetic_order": "none"}, "notes_on_the_results": {"notes": ["At Ti, Te1 and Te2, a coarser mesh of k-points may change the gradient by up to a quarter, or by 0.04 × 10²¹ V/m² where it is small.", "Where the asymmetry is near 1, Vzz's sign and axis say little."]}, "run_times": {"this_property": ["r²SCAN+rVV10 single point with electric field gradients, 2 runs (6 atoms): 18 s (1,078 k-points) and 24 s (2,268 k-points) on 16 vCPUs (AMD EPYC)."]}}